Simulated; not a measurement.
{"formula": "ZnAu2F8", "space_group": "P2_1/c", "property": "point defect", "of": {"defect": "interstitial F"}, "method": {"name": "r²SCAN supercell at one k-point, searched from several starting structures in PBEsol, relaxed in VASP, given its energies by single points in our DFT code, corrected for its size, and set against HSE06's band edges", "program": "VASP 6.6.1 for the supercells' structures, with our DFT code for their energies, our DFT code for the band edges and the permittivity, and pydefect 0.10.1 for the correction", "known_error": "This sort of defect wasn't checked systematically, but donors' levels deeper than 0.1 eV were 0.4 eV from measured ones on average, and anion vacancies' 0.6 eV; formation energies were 0.5 eV off for Schottky and Frenkel pairs, nearly all in halides, and a like calculation of neutral oxygen vacancies was 0.8 eV off. All those tests but the oxygen vacancies' had VASP's energies for the supercells, and not our DFT code's. The cells weren't relaxed again in our DFT code, which would usually change the energies only slightly. A capture's relaxation and emission peak are more sensitive to that."}, "notes": ["Charges from +1 to −1 were calculated, in a supercell of 88 atoms whose images lie 11.0 Å apart. There, at one mean-value k-point, away from Γ, VASP relaxed nine defect structures with PBEsol, and then, with r²SCAN, the best at each charge that the defect held. A relaxation stops, often at its first step in the second functional, once it is predicted to gain under 4 meV more in the first or 8 meV in the second, and that gain is counted. One that runs out of steps may have up to 50 meV left. The size correction (after Kumagai and Oba) uses a static permittivity of 4.1 to 6.7 by axis.", "F₂ is taken as no richer than at 1000 K and 1 bar, and all else is at 0 K.", "The remaining notes are on the crystal's structure and ground state.", "In our tests on compounds of Rh, Ir, Pd, Pt or Au with oxygen or a halogen, the gap in r²SCAN was typically 30 to 50% narrower than HSE06's, which may itself be too wide."], "caution": "Some of these results are doubtful; see the notes after them.", "structure": {"cell": {"a": 5.517, "b": 5.509, "c": 10.777, "beta": 109.73}, "sites": [["Zn", "2a", 0, 0, 0], ["Au", "4e", 0.3673, 0.2057, 0.3367], ["F", "4e", 0.0674, 0.1004, 0.1914], ["F", "4e", 0.1657, 0.2052, 0.4561], ["F", "4e", 0.329, 0.6902, 0.5199], ["F", "4e", 0.4357, 0.7006, 0.2783]], "relaxed_in": "r²SCAN", "starting_structure": "a measured one from the Crystallography Open Database"}, "values": {"host_band_gap_eV": 3.92, "stable_charges": null, "transition_levels": [{"charges": "+1/0", "above_valence_band_eV": null, "below_conduction_band_eV": null}, {"charges": "0/-1", "above_valence_band_eV": 2.14, "below_conduction_band_eV": 1.78}], "formation_energy_with_fermi_level_at_valence_band_top_eV": {"+1": null, "0": 1.86, "-1": 4.0}, "formation_energy_with_fermi_level_in_mid_gap_eV": 1.86, "growth_for_these_energies": {"favours_the_defect": "most", "chemical_potentials_from_elements_at_0_K_eV": {"F": -1.09}, "in_equilibrium_with": ["F₂ gas at 1000 K and 1 bar"]}, "opposite_growth": {"chemical_potentials_from_elements_at_0_K_eV": {"F": -1.6}, "in_equilibrium_with": ["elemental Au", "solid ZnF₂ from the Materials Project"], "adds_to_formation_energy_eV": 0.51}, "unpaired_electrons": {"+1": 0, "0": 1, "-1": 0}, "capture_of_a_carrier": {"charge_before": -1, "captures": "hole", "zero_phonon_line_eV": 2.14, "relaxation_energy_eV": null, "mean_phonon_energy_meV": null, "huang_rhys_factor": null, "classical_barrier_to_nonradiative_capture_eV": null, "emission_peak_if_radiative_eV": null, "emission_width_at_300_K_eV": null}}, "ground_state": {"method": "r²SCAN", "program": "our DFT code", "energy_above_hull_meV_per_atom": 0, "magnetic_order": "none"}, "notes_on_the_results": {"notes": ["Aligned by the mean electrostatic potential, HSE06's valence-band top lies 1.06 eV below r²SCAN's, and its conduction-band bottom 0.64 eV above r²SCAN's, whose gap is 2.21 eV with the supercell's settings. These values leave out spin–orbit coupling, which narrows the ground state's gap by 0.09 eV. Unless it is said below, a deep level stays put while those edges move, so its depth changes by that edge's shift.", "The formation energies and levels are from single points in our DFT code with r²SCAN, at the same k-point, on the structures that VASP relaxed: the perfect cell's and the defect's at charges of +1, 0 and −1. The elements' energies are our DFT code's too, as the chemical potentials are. The structures, the spins, the orbitals that decide which states count and the relaxation that follows a capture are VASP's. So are r²SCAN's own gap and band edges above, and the energy by which the perfect crystal traps a carrier, which therefore compares only roughly with the energies here.", "At a charge of −1, it has 1 Zn at 1.89 Å, and one F atom has moved 0.9 Å away from it. At a charge of 0, with one unpaired electron and 83% of the atoms' spin on one F and one Au, it has 1 Au at 2.05 Å and 2 F at 2.40 to 2.46 Å, and one F atom has moved 1.0 Å away from it. At a charge of +1, it has 1 Au at 1.89 Å, and one F atom has moved 0.8 Å away from it.", "From its element at 0 K, whatever else that would form, it costs 1.09 eV less.", "At a charge of −1 the defect can capture a hole from the valence-band top, which frees 2.14 eV. The energy that the atoms then give to phonons is uncertain, since before they move the captured carrier may lie partly in a band, so it isn't given, and nor is what follows from it. Any error in HSE06's gap passes into these energies. The hole is taken from its band's edge, though by this method it first traps itself in this crystal, by 0.55 eV, which would lower the zero-phonon line by as much.", "This method gives each carrier all of its band edge's move from r²SCAN to HSE06, or none of it, though a carrier may really take a part. Carriers that several atoms near the defect share are given none, which may leave the calculated state too low at a charge of +1. So the energy at a charge of +1 turns on that, and isn't settled. That leaves the list of stable charges and the level (+1/0) unsettled.", "These numbers aren't settled, and are only for information. The charges that came out stable are +1, 0 and −1. With the Fermi level at the valence-band top, the formation energy came out at 0.43 eV at a charge of +1. Counted from the valence-band top, the runs put the level (+1/0) at 1.43 eV.", "Each charge's spin was chosen at a k-point that splits degenerate levels, and in PBEsol unless another came close there, so a higher one may be the true one. Only its likeliest places were calculated, so a lower one may have been missed. Only the nearest neighbours are listed, so longer bonds may be left out. HSE06 often makes so wide a gap too narrow, by a few tenths of an eV or, in the widest, by over 2 eV, so levels may lie further from one edge or both than is given, and one just inside the true gap may be missed. The edges' error also passes into the formation energies of charged states, and of those with a shallow or localised carrier.", "The remaining notes are on the crystal's structure and ground state.", "Learned potentials relaxed some other structures of this formula and put them higher, and DFT didn't calculate them, so one may still be lower."]}, "run_times": {"this_property": ["Our DFT code, r²SCAN single point (22 atoms, 36 k-points): 16 s on 4 vCPUs (AMD EPYC).", "Our DFT code, HSE06 single point with band energies (22 atoms, 32 k-points, bands at 1 k-point): 2.0 min on 16 vCPUs (AMD EPYC).", "Our DFT code, r²SCAN single point with band energies (22 atoms, 72 k-points, bands at 4 k-points): 27 s on 4 vCPUs (AMD EPYC).", "Our DFT code, r²SCAN DFPT Γ-point phonons, permittivity and Born charges with their ground state (22 atoms, 48 k-points, further k-points of its own for the field's response): 1.8 min on 16 vCPUs (AMD EPYC).", "pydefect, finite-size charge corrections, 10 runs: 2 to 3 s each on 4 vCPUs, summing to 22 s.", "Our DFT code, r²SCAN single point, 4 runs (1 k-point): from 84 s (88 atoms) to 2.5 min (89 atoms, spin-polarised) on 4 vCPUs (Intel Xeon), summing to 7.5 min.", "Its runs, timed or not, include those on the perfect crystal, and any on an element, but not those behind its hull of competing phases."]}}